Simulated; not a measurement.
{"formula": "AgBi5Te8", "space_group": "F-43m", "property": "band gap under pressure", "method": {"name": "r²SCAN+rVV10, from cells of slightly less and more volume with the shape and atoms relaxed, at 0 K", "program": "dft", "known_error": "In our tests of r²SCAN on nine mostly stiff crystals without moments, the gap's dE/d ln V was on average 1.0 eV from the measured one and its dE/dP 7 meV per GPa, though a soft crystal's error per GPa can be many times that."}, "notes": ["The remaining notes are on the crystal's structure and ground state.", "The ground state's two gaps alone don't show whether spin–orbit coupling has inverted the bands.", "r²SCAN+rVV10 puts Cu's and Ag's filled d levels too high, so such a compound's gap is typically 0.6 to 1.1 eV too narrow, and can close.", "With spin–orbit coupling a gap in r²SCAN+rVV10 is usually too narrow, unless the bands are inverted, so it needn't be nearer the real one than the gap without."], "caution": "Some of these results are doubtful; see the notes after them.", "values": {"gap_slope_with_pressure_meV_per_GPa": -14.0, "gap_slope_with_log_volume_eV": 0.59, "least_direct_gap_slope_with_log_volume_eV": 0.27, "hydrostatic_bulk_modulus_GPa": 42.4}, "structure": {"cell": {"a": 12.811}, "sites": [["Ag", "4a", 0, 0, 0], ["Bi", "4c", 0.25, 0.25, 0.25], ["Bi", "16e", 0.6308, 0.6308, 0.6308], ["Te", "16e", 0.3843, 0.3843, 0.3843], ["Te", "16e", 0.8728, 0.8728, 0.8728]], "relaxed_in": "r²SCAN+rVV10", "starting_structure": "a calculated one from the Alexandria database"}, "ground_state": {"method": "r²SCAN+rVV10", "program": "dft", "energy_above_hull_meV_per_atom": 90, "band_gap_eV": 1.0, "band_gap_with_spin_orbit_eV": 0.54, "magnetic_order": "none"}, "notes_on_the_results": {"notes": ["With 2% less and more volume (steps of 0.02 in ln V), and the shape and atoms relaxed, the pressure changes by +0.89 and −0.80 GPa, which is a bulk modulus of 42.4 GPa.", "The r²SCAN+rVV10 gap changes by −13 meV when squeezed and by +11 meV when stretched, so dE/d ln V is 0.59 eV and dE/dP is −14.0 meV per GPa.", "The least direct gap changes by −7 meV when squeezed and by +4 meV when stretched, so its dE/d ln V is 0.27 eV and its dE/dP is −6.3 meV per GPa.", "A slope of under 1 eV in the volume is within the method's error, so even its sign is unsure.", "Spin–orbit coupling may invert the bands, and these values, which leave it out, could then be far off."]}, "run_times": {"this_property": ["r²SCAN+rVV10 relaxation in a fixed cell, 3 runs (14 atoms, 4×4×4 k-mesh, 4 steps): 17 to 18 s each on 16 vCPUs (AMD EPYC), summing to 53 s.", "r²SCAN+rVV10 single point with band energies, 3 runs (14 atoms, bands at 8 k-points): from 19 s to 20 s (both of those: 16 k-points) on 4 vCPUs (AMD EPYC), summing to 59 s.", "Together these used 18 vCPU-minutes."]}}